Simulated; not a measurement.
{"formula": "BaRuZn3", "space_group": "Pm-3m", "property": "electric field gradients and quadrupole couplings", "method": {"name": "r²SCAN", "program": "dft", "known_error": "In our tests on 74 crystals, 83 quadrupole couplings of various elements lay typically 10% from the measured ones, and within 25% four times in five, though small ones can be far off."}, "notes": ["The gradients are for atoms at rest. Vzz is the tensor's principal value of largest size. A coupling is the size of eQVzz/h, for the isotope's tabulated quadrupole moment Q (Stone, IAEA, INDC(NDS)-0833, 2021)."], "caution": "The crystal's structure or ground state is in some doubt; see the notes after the results.", "structure": {"cell": {"a": 4.865}, "sites": [["Ba", "1a", 0, 0, 0], ["Ru", "1b", 0.5, 0.5, 0.5], ["Zn", "3c", 0, 0.5, 0.5]], "relaxed_in": "r²SCAN", "starting_structure": "a calculated one from the Alexandria database"}, "values": {"sites": {"Ba": {"Vzz_1e21_V_per_m2": 0.0}, "Ru": {"Vzz_1e21_V_per_m2": 0.0}, "Zn": {"Vzz_1e21_V_per_m2": -9.75, "asymmetry": 0.0, "Vzz_axis": "along ⟨100⟩ (towards a neighbouring Ru)", "isotope": "67Zn", "quadrupole_coupling_size_MHz": 28.8, "highest_NQR_line_MHz": 8.63}}}, "ground_state": {"method": "r²SCAN", "program": "dft", "energy_above_hull_meV_per_atom": 27, "magnetic_order": "none"}, "notes_on_the_results": {"notes": ["Among the atoms of Zn, Vzz lies along 3 different directions.", "The remaining notes are on the crystal's structure and ground state.", "Another structure of this formula, one built by analogy with a form of BaRhZn₃, in space group Imma, lies 22 meV per atom below the crystal."]}, "run_times": {"this_property": ["r²SCAN single point with electric field gradients, 2 runs (5 atoms): 13 s (13×13×13 k-mesh) and 27 s (3,456 k-points) on 4 vCPUs (Intel Xeon)."]}}